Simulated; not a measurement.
{"formula": "C8H20S2Si2", "space_group": "P-1", "property": "refractive index and optical absorption", "method": {"name": "r²SCAN+rVV10 by independent particles, moved to HSE06's gap, without excitons, local fields, phonons or spin–orbit coupling", "program": "dft", "known_error": "In our tests on three crystals of molecules or rare-gas atoms the refractive index was 6 to 9% too high, partly because their relaxed cells are denser than the measured ones."}, "notes": ["The onsets rest on HSE06's gap, which is too narrow in such crystals, and leave out excitons, which lower a real edge and so take back much of that error, or reverse it. In our two tests, that gap lay 0.3 and 0.4 eV above the measured edge of absorption.", "Coordinates of k are in the reciprocal axes of the conventional cell.", "The remaining notes are on the crystal's structure and ground state.", "In a crystal of molecules, the gap in r²SCAN+rVV10 was typically 35 to 45% narrower than by G₀W₀ in our tests."], "values": {"refractive_index_at_long_wavelengths": 1.67, "electronic_permittivity": 2.8, "refractive_index_at_589_nm": 1.7, "refractive_index_at_589_nm_by_polarisation": {"at 33° from a": 1.67, "at 30° from c": 1.7, "at 49° from b": 1.71}, "birefringence_at_long_wavelengths": 0.035, "birefringence_at_589_nm": 0.038, "abbe_number": 45, "onset_of_direct_absorption_at_1_per_μm_eV": 5.46, "onset_above_band_gap_eV": 0.12, "onset_of_direct_absorption_at_10_per_μm_eV": 7.12, "direct_absorption_at_589_nm_per_μm": 0, "efficiency_of_an_ideal_solar_cell_0.5_μm_thick_by_direct_absorption_percent": 0.0}, "structure": {"cell": {"a": 6.534, "b": 9.775, "c": 10.569, "alpha": 98.57, "beta": 96.42, "gamma": 105.78}, "sites": [["Si", "2i", 0.1424, 0.4202, 0.2482], ["Si", "2i", 0.2412, 0.0051, 0.7523], ["C", "2i", 0.1105, 0.876, 0.595], ["C", "2i", 0.1328, 0.1634, 0.7786], ["C", "2i", 0.1614, 0.626, 0.7773], ["C", "2i", 0.2112, 0.9195, 0.901], ["C", "2i", 0.2418, 0.5777, 0.3856], ["C", "2i", 0.2519, 0.2719, 0.2954], ["C", "2i", 0.2393, 0.4634, 0.0955], ["C", "2i", 0.4687, 0.9324, 0.2641], ["H", "2i", 0.0322, 0.8651, 0.201], ["H", "2i", 0.0474, 0.894, 0.9239], ["H", "2i", 0.1445, 0.9418, 0.5198], ["H", "2i", 0.1377, 0.2175, 0.6951], ["H", "2i", 0.1962, 0.5284, 0.8016], ["H", "2i", 0.195, 0.7942, 0.5779], ["H", "2i", 0.2361, 0.2415, 0.8618], ["H", "2i", 0.173, 0.6647, 0.3684], ["H", "2i", 0.1956, 0.5438, 0.475], ["H", "2i", 0.2235, 0.6417, 0.687], ["H", "2i", 0.1506, 0.3782, 0.0132], ["H", "2i", 0.216, 0.5653, 0.0757], ["H", "2i", 0.2322, 0.182, 0.2157], ["H", "2i", 0.3107, 1.003, 0.9826], ["H", "2i", 0.4175, 0.6211, 0.4002], ["H", "2i", 0.3759, 0.8502, 0.1807], ["H", "2i", 0.4265, 0.3225, 0.3216], ["H", "2i", 0.4108, 0.4729, 0.1], ["H", "2i", 0.398, 0.0218, 0.2744], ["H", "2i", 0.4525, 0.8846, 0.3511], ["S", "2i", 0.1783, 0.2064, 0.4405], ["S", "2i", 0.3177, 0.7676, 0.9111]], "relaxed_in": "r²SCAN+rVV10", "starting_structure": "a measured one from the Crystallography Open Database"}, "ground_state": {"method": "r²SCAN+rVV10", "program": "dft", "energy_above_hull_meV_per_atom": 124, "magnetic_order": "none"}, "notes_on_the_results": {"notes": ["Every transition is moved up by 0.95 eV, which makes the least direct gap 5.40 eV, as in HSE06. The band gap in HSE06 is 5.34 eV, and without phonons nothing is absorbed between the two.", "The transition across r²SCAN+rVV10's least direct gap, at the zone-boundary point k = (0.5, 0, −0.5), is weak: its Kane energy 2|p|²/m is 0.09 eV, as a mean over polarisations. The first transition at that point whose mean Kane energy is 1 eV or more lies 1.87 eV higher.", "Some polarisation reaches 1 per μm at 5.41 eV, and at 5.64 eV all of them do, a spread of 0.24 eV. The first polarisation lies at 35° from a and the last at 20° from a, 32° apart.", "Up to 12 eV, the mean ε₂, smoothed by 0.1 eV, has a peak of 4.5 at 10.9 eV."]}, "run_times": {"this_property": ["HSE06 single point with band energies (64 atoms, 12 k-points, bands at 8 k-points): 18 s on 32 vCPUs (AMD EPYC).", "r²SCAN+rVV10 single point with independent-particle optics (64 atoms, 36 k-points, 18-point k-mesh for the optics, 226 bands, k·p interpolation between the k-points): 48 s on 16 vCPUs (AMD EPYC).", "r²SCAN+rVV10 single point with independent-particle optics (64 atoms, 36 k-points, 1 k-point for the optics, 97 empty bands): 31 s on 16 vCPUs (AMD EPYC).", "Together these used 31 vCPU-minutes."]}}